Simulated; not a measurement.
{"formula": "ZrTe5", "space_group": "Cm", "property": "lattice thermal conductivity", "of": {"temperature_K": 300}, "method": {"name": "harmonic phonons by finite displacements in r²SCAN+rVV10", "program": "Our DFT code for the forces and phonopy 4.13 for the interpolation, with our own scripts for the force constants and sums", "known_error": "In our tests of r²SCAN, 11 of 136 crystals with a measured structure had an imaginary mode, and in 7 crystals whose lowest mode was at 20i to 73i cm⁻¹, VASP's lay within 9 cm⁻¹ of it."}, "notes": ["Wavevectors q are in the reciprocal axes of the conventional cell.", "The values leave out spin–orbit coupling.", "The remaining notes are on the crystal's structure and ground state.", "With spin–orbit coupling a gap in r²SCAN+rVV10 is usually too narrow, so it needn't be nearer the real one than the gap without."], "caution": "The crystal's structure or ground state is in some doubt; see the notes after the results.", "values": {"conductivity_W_per_m_K": null}, "structure": {"cell": {"a": 13.897, "b": 3.998, "c": 8.904, "beta": 127.44}, "sites": [["Zr", "2a", 0, 0, 0], ["Te", "2a", 0.0572, 0, 0.7295], ["Te", "2a", 0.3664, 0, 0.681], ["Te", "2a", 0.5167, 0, 0.2618], ["Te", "2a", 0.6951, 0, 0.191], ["Te", "2a", 0.7523, 0, 0.9094]], "relaxed_in": "r²SCAN+rVV10", "starting_structure": "a calculated one from the Alexandria database"}, "ground_state": {"method": "r²SCAN+rVV10", "program": "our DFT code", "energy_above_hull_meV_per_atom": 41, "magnetic_order": "none"}, "notes_on_the_results": {"notes": ["No conductivity was calculated, since the Boltzmann equation needs every phonon to be real.", "There are imaginary modes at 2 of the 6 wavevectors that were calculated. The lowest calculated mode is 18i cm⁻¹ at the zone-boundary point q = (1, 0, 0). It has 94% of its kinetic energy on Te, and moves the atoms mostly along b. Te moves furthest. So the crystal would probably distort at 0 K, unless zero-point motion prevents it. Heat can make such a structure stable, which harmonic phonons can't show. The interpolation between the waves goes down to 29i cm⁻¹, which may be its own error.", "The remaining notes are on the crystal's structure and ground state.", "The crystal lies 41 meV per atom above another structure of this formula, one from the Materials Project in space group Cmcm.", "In r²SCAN+rVV10, a gap as narrow as this crystal's is often half the real one, or less."]}, "run_times": {"this_property": ["Our DFT code, r²SCAN+rVV10 single point (6 atoms, 320 k-points): 33 s on 4 vCPUs (AMD EPYC).", "Our DFT code, r²SCAN+rVV10 single point, 96 runs: from 8 s (6 atoms, 320 k-points) to 35 s (12 atoms, 160 k-points) on 16 vCPUs (AMD EPYC), summing to 35 min.", "Our DFT code, r²SCAN DFPT permittivity and Born charges with their ground state (6 atoms, 225 k-points, 450-point k-mesh for the density and further k-points of its own for the field's response): 77 s on 16 vCPUs (AMD EPYC).", "phonopy, phonon spectrum and thermal properties from given force constants (6 atoms): 2 s on 4 vCPUs (AMD EPYC).", "phonopy, phonon density of states from given force constants (6 atoms): 2 s on 4 vCPUs (AMD EPYC).", "Together these used 9.7 vCPU-hours."]}}